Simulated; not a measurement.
{"formula": "Mg2AgGaAl", "space_group": "P2_1/m", "property": "electric field gradients and quadrupole couplings", "method": {"name": "r²SCAN", "program": "dft", "known_error": "In our tests on 74 crystals, 83 quadrupole couplings of various elements lay typically 10% from the measured ones, and within 25% four times in five, though small ones can be far off."}, "notes": ["The gradients are for atoms at rest. Vzz is the tensor's principal value of largest size. A coupling is the size of eQVzz/h, for the isotope's tabulated quadrupole moment Q (Stone, IAEA, INDC(NDS)-0833, 2021). A site's number counts its element's sites in the structure's order."], "caution": "Some of these results are doubtful; see the notes after them.", "structure": {"cell": {"a": 6.508, "b": 4.221, "c": 7.369, "beta": 110.86}, "sites": [["Mg", "2e", 0.0302, 0.25, 0.1902], ["Mg", "2e", 0.6294, 0.25, 0.4149], ["Ag", "2e", 0.0991, 0.25, 0.6174], ["Ga", "2e", 0.6433, 0.25, 0.8028], ["Al", "2e", 0.3418, 0.25, 0.9779]], "relaxed_in": "r²SCAN", "starting_structure": "a calculated one from the Alexandria database"}, "values": {"sites": {"Mg1": {"Vzz_1e21_V_per_m2": 0.9, "asymmetry": 0.29, "isotope": "25Mg", "quadrupole_coupling_size_MHz": 4.31, "highest_NQR_line_MHz": 1.27}, "Mg2": {"Vzz_1e21_V_per_m2": 0.22, "asymmetry": 0.22, "isotope": "25Mg", "quadrupole_coupling_size_MHz": 1.08, "highest_NQR_line_MHz": 0.32}, "Ag": {"Vzz_1e21_V_per_m2": 9.05, "asymmetry": 0.47}, "Ga": {"Vzz_1e21_V_per_m2": 6.57, "asymmetry": 0.23, "isotope": "69Ga", "quadrupole_coupling_size_MHz": 27.2, "highest_NQR_line_MHz": 13.7}, "Al": {"Vzz_1e21_V_per_m2": -0.94, "asymmetry": 0.13, "Vzz_axis": "towards a neighbouring Ag", "isotope": "27Al", "quadrupole_coupling_size_MHz": 3.32, "highest_NQR_line_MHz": 0.993}}}, "ground_state": {"method": "r²SCAN", "program": "dft", "energy_above_hull_meV_per_atom": 45, "magnetic_order": "none"}, "notes_on_the_results": {"notes": ["By Löwdin's projections, Al's p orbital along the axis of Vzz holds 0.97 electrons, and the two across it 0.78 each on average. These counts move charge from anions to cations, so they compare only between sites with like neighbours, and to about 0.03 electron. In our tests an imbalance of under 0.2 electron followed the gradient poorly.", "At Mg1, Mg2, Ag and Ga, a coarser mesh of k-points may change the gradient by up to a quarter, or by 0.04 × 10²¹ V/m² where it is small."]}, "run_times": {"this_property": ["r²SCAN single point with electric field gradients, 2 runs (10 atoms): 10 s (1,008 k-points) and 58 s (2,040 k-points) on 16 vCPUs.", "r²SCAN single point (10 atoms, 480 k-points): 17 s on 16 vCPUs (Intel Xeon).", "Together these used 23 vCPU-minutes."]}}